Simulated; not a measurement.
{"formula": "Sr2Mg6Si3", "space_group": "P-62m", "property": "relaxed structure and formation energy", "method": {"name": "r²SCAN", "program": "dft", "known_error": "On alloys and other crystals with few anions or none in our tests, it missed measured formation enthalpies by 0.05 eV per atom and volumes by 1.5% on average. Its competing phases and elements may have used any of our builds. Put on one zero, their energies agreed within 0.13 meV per atom in nine of ten, but about one magnetic run in fifty ended in another state."}, "notes": ["A learned potential took the relaxation's first steps, and DFT finished it. No distortion of lower symmetry was looked for, except any that an order of spins or orbitals brings, so the crystal may be unstable against one.", "The hull is built from a list of measured and predicted phases of these elements, in the same method. Most of those were relaxed by a learned potential and then loosely by DFT, which in a few left the potential's cell as it was.", "The states at the Fermi level are averaged over about 0.1 eV.", "A label such as Mg1 counts that element's sites, in the structure's order.", "The formation energy is relative to fcc Sr (ferromagnetic in r²SCAN, unlike the real metal; the moments lower that metal by about 8 meV per Sr atom), hcp Mg and diamond Si.", "Our list of phases has no other structure of this formula, so none was compared."], "structure": {"cell": {"a": 8.293, "c": 4.524}, "sites": [["Sr", "2c", "1/3", "2/3", 0], ["Mg", "3f", 0.2059, 0, 0], ["Mg", "3g", 0.7017, 0, 0.5], ["Si", "3g", 0.3709, 0, 0.5]], "relaxed_in": "r²SCAN", "before_relaxation": {"source": "a calculated one from the Alexandria database", "space_group": "P-62m", "cell": {"a": 8.313, "c": 4.532}, "sites": [["Sr", "2c", "1/3", "2/3", 0], ["Mg", "3f", 0.2054, 0, 0], ["Mg", "3g", 0.7017, 0, 0.5], ["Si", "3g", 0.3721, 0, 0.5]]}}, "values": {"formation_energy_eV_per_atom": -0.257, "energy_above_hull_meV_per_atom": 60, "cohesive_energy_eV_per_atom": 2.79, "band_gap_eV": 0.0, "states_at_fermi_level_per_eV_per_atom": 0.31, "unenhanced_sommerfeld_coefficient_mJ_per_K2_per_mol_of_atoms": 0.72, "density_g_per_cm3": 2.5, "volume_Å3_per_atom": 24.49, "magnetic_order": "none", "dimensions_of_bonding": 3, "is_polar": false, "nearest_neighbours_Å": {"Mg–Si": 2.64, "Sr–Mg": 3.42}, "neighbours": {"Sr": "9 Mg (3 at 3.42 and 6 at 3.69 Å) and 6 Si at 3.46 Å", "Mg1": "2 Si at 2.64 Å (118° apart), 6 Mg (2 at 2.96 and 4 at 3.15 Å) and 2 Sr at 3.42 Å", "Mg2": "3 Si (1 at 2.74 and 2 at 2.82 Å), 4 Mg at 3.15 Å and 4 Sr at 3.69 Å", "Si": "5 Mg (2 at 2.64, 1 at 2.74 and 2 at 2.82 Å) and 4 Sr at 3.46 Å"}, "lowest_mixture_of_other_formulas": [{"formula": "Sr5Mg19Si12", "space_group": "P-62m", "share_of_atoms": 0.468, "formation_energy_eV_per_atom": -0.321, "structure_is_from": "OQMD"}, {"formula": "SrMgSi", "space_group": "P4/nmm", "share_of_atoms": 0.351, "formation_energy_eV_per_atom": -0.477, "structure_is_by_analogy": true}, {"formula": "Mg", "share_of_atoms": 0.182}], "energy_above_that_mixture_meV_per_atom": 60}, "notes_on_the_results": {"notes": ["No moments survive from a start with parallel spins."]}, "run_times": {"relaxation_and_ground_state": ["The learned potential PET-MAD, first guess at the structure, which DFT may not use (11 atoms): 9 s on 4 vCPUs (Intel Xeon).", "r²SCAN single point, 4 runs (11 atoms): from 12 s (200 k-points, light settings) to 21 s (200 k-points, spin-polarised, light settings) on 4 vCPUs (AMD EPYC), summing to 71 s.", "r²SCAN relaxation (11 atoms, 200 k-points, 4 steps): 13 s on 16 vCPUs (AMD EPYC).", "r²SCAN single point with band energies (11 atoms, 225 k-points, bands at 98 k-points): 12 s on 16 vCPUs (AMD EPYC).", "Together these used 12 vCPU-minutes."]}}